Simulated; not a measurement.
{"film": "amorphous In₂O₃", "guest": "Ge", "method": "Plane-wave PAW DFT in our DFT code, at Γ, in fixed periodic cells with one added atom of the guest. Many starts were proposed by a learned potential, and r²SCAN found every structure here, with a cutoff of 330 eV, coarse grids and a held total spin. Energies are single points at those structures, with a free spin and the program's search for lower electronic states, in r²SCAN, r²SCAN+rVV10 and PBEsol at 570 eV, and in HSE06 and DD-PBE0 at 510 eV. (The cutoffs are smooth, and the program's warnings quote their upper ends, 10% higher.) Another method may prefer another site, spin or path than r²SCAN's. DD-PBE0 is PBE0 with 1/ε∞ of exact exchange, here 0.23. A full shell with a wide gap was tested for a magnetic state only in r²SCAN. There is no spin–orbit coupling, and no thermal or zero-point term. A cell's highest filled and lowest empty Kohn–Sham levels are given where they lie at the guest, shifted for its images, which can put them outside the gap.", "cells": "The film is modelled by 6 periodic cells, with no surface, which were chosen from 8 for a low energy and a wide gap. First the learned potential PET-MAD-S 1.6 quenched them from the melt at a median rate of about 60 K/ps, with springs to keep hot anions from pairing. r²SCAN, in an earlier build of our DFT code, then aged each by keeping whichever of over 100 local disturbances lowered it, and r²SCAN+rVV10 relaxed it to zero stress. This record uses 2 of them.", "check_against_measurements": "We found no measured energy of solution or charge level to check these against. Ten ions' bonds in silica, two silicate glasses and As₂Se₃ were a mean of 3.7% from those in X-ray absorption, and mostly too long, which missed our mark of 3%. The measured ions have compensating charges nearby, which these lack, and six are in a glass of another composition.", "known_errors": "Cells scatter by a median 0.14 eV, and in 10 trials another seed's first search moved the stablest energy by a mean of 0.15 eV (each about 6% of a typical one), and at worst by 0.65 eV. In cells four times as large, 9 energies at charge +1 moved by a mean of 0.02 eV (about 1%), 16 at +2 by 0.10 eV (2%), and 10 at higher charges by 0.25 eV (5%), and at worst by 0.53 eV. About a tenth of charged sites have a potential that is centred away from the guest, and can be further off. VASP's r²SCAN, at the same structures, differed from 21 energies of solution by a mean of 0.04 eV (1.5%). A search twice as hard found a site over 0.1 eV lower for 16 of 81 charges, and ended that much higher for 3. Real films have rarer and deeper sites, and other defects, than a few small cells do, and their density may differ.", "film_alone": {"atoms_in_a_cell": {"In": 42, "O": 63}, "density_g_per_cm3": 7.13, "r²SCAN_permittivity_at_Γ_as_a_median_of_three_cells": {"static": 15.25, "optical": 4.4}, "gap_at_Γ_eV": {"r²SCAN": 1.14, "r²SCAN+rVV10": 1.1, "PBEsol": 0.56, "HSE06": 2.1, "DD-PBE0": 2.64}}, "definitions": "An energy of solution is that of moving one atom from its own crystal (diamond-type Ge, relaxed in each semilocal method on a dense mesh), or from the vacuum, to the lowest site found in a cell. Any electrons go to or from the middle of that method's gap. A real contact sets another Fermi level, and each eV higher adds the charge × 1 eV, so a negative energy needn't mean that the metal dissolves. A charge is the whole cell's, and needn't be the guest's oxidation state. Its images are corrected by Kumagai and Oba's scheme. Charges from 0 to +4 were tried. A learned potential relaxed over 100 starts in a cell, in its voids and its bonds, and at each charge r²SCAN relaxed the lowest few and some others. In cell 1 r²SCAN also started from low sites found there for Pt, Sn and Hf. In cell 2 r²SCAN also started from low sites found there for Ti, Ru and Hf. The guest replaces no atom, so a slow reaction with the film could end lower. A charge has values only if r²SCAN leaves no loose electron, hole or spin in the film in at least half of the cells, though the film's own bonds may take up or give a pair of electrons. A level under 0 or over the gap lies in a band. Two of the film's atoms count as bonded up to 0.33 Å over their covalent radii's sum, unless both are Si, Ge, B or P and they share two or more N, O or C neighbours. A bond is listed as broken or made only if their distance also changes by over 0.5 Å, and a metal's contacts with metals, Si or Ge aren't listed.", "stablest_charge_at_mid-gap": {"r²SCAN": "+4", "r²SCAN+rVV10": "+4", "PBEsol": "+4", "HSE06": "+4", "DD-PBE0": "+4"}, "its_mean_energy_of_solution_eV": {"from_its_crystal": {"r²SCAN": -5.19, "r²SCAN+rVV10": -5.45, "PBEsol": -5.61}, "from_the_free_atom": {"r²SCAN": -9.06, "r²SCAN+rVV10": -9.51, "PBEsol": -9.76, "HSE06": -10.06, "DD-PBE0": -10.04}}, "references'_moments_μB": {"the_free_atom": 2.0}, "methods_agree_on": {"the_sign_from_its_crystal": true, "the_sign_from_the_free_atom": true}, "by_charge": {"+4": {"mean_from_its_crystal_eV": {"r²SCAN": -5.19, "r²SCAN+rVV10": -5.45, "PBEsol": -5.61}, "mean_from_the_free_atom_eV": {"r²SCAN": -9.06, "r²SCAN+rVV10": -9.51, "PBEsol": -9.76, "HSE06": -10.06, "DD-PBE0": -10.04}, "r²SCAN_lowest_sites": {"cell 1": {"from_its_crystal_eV": -3.66, "charge_correction_in_that_eV": 1.32, "film's_bonds_changed": {"broken": {"In–O": 10}, "made": {"In–O": 7}}, "neighbours_Å": "O 1.72, O 1.74, O 1.76, O 1.77", "guest's_Bader_charge_e": 2.44, "cell's_moment_μB": 0, "atoms_within_3.6_Å_of_the_guest_xyz": "O -1.55 0.11 0.73; O 0.58 -1.08 -1.23; O 0.74 1.44 -0.69; O 1.16 -0.36 1.29; O -1.26 -2.64 0.23; In 1.34 0.60 -2.59; In 1.96 -2.25 0.36; In -0.08 -1.29 2.84; In 2.06 1.73 1.60; In -3.24 -0.11 -0.51; O 0.36 2.83 1.63; In -0.74 -2.65 -1.84; In -1.73 1.87 2.15; In -0.06 3.35 -0.43; O -0.70 0.62 3.42; O -2.21 2.78 0.25"}, "cell 2": {"from_its_crystal_eV": -6.72, "charge_correction_in_that_eV": 0.62, "film's_bonds_changed": {"broken": {"In–O": 23}, "made": {"In–O": 25}}, "neighbours_Å": "O 1.76, O 1.77, O 1.83, O 1.88, O 2.02", "guest's_Bader_charge_e": 2.51, "cell's_moment_μB": 0, "atoms_within_3.6_Å_of_the_guest_xyz": "O 0.07 -0.57 1.67; O 1.51 0.24 -0.90; O -1.75 0.37 -0.39; O -0.14 -1.74 -0.69; O 0.14 2.01 0.11; In -2.32 -1.63 -0.90; In 1.08 2.19 -1.82; In 1.31 0.17 3.19; O -0.59 1.69 -3.00; O 0.20 2.10 2.84; O 2.81 0.99 1.94; In 1.68 2.85 1.35; In -1.27 -1.94 2.73"}}}}, "charges_with_no_value": {"0": "In r²SCAN an electron lies in the film, away from the guest, in most or all of the cells.", "+1": "In r²SCAN an electron lies in the film, away from the guest, in most or all of the cells.", "+2": "In r²SCAN an electron lies in the film, away from the guest, in most or all of the cells.", "+3": "In r²SCAN an electron lies in the film, away from the guest, in most or all of the cells."}, "notes_on_the_results": {"doubts": ["The search found the cell lower at mid-gap at charge +3, which has no value."]}, "run_times": ["the guest's starting places, by geometry alone, 2 runs: 18 s each on 4 vCPUs (Intel Xeon).", "relaxations with a learned potential, and not DFT, 20 runs (106 atoms): 5 to 21 s each on one shared H100.", "relaxations at each charge, in r²SCAN at the searches' cutoff, in our DFT code, 2 runs (106 atoms): 1,424 to 2,573 s each on 8 vCPUs (Intel Xeon).", "relaxations at each charge, in r²SCAN at the searches' cutoff, in our DFT code, 3 runs (106 atoms): 2 to 332 s each on 4 vCPUs (AMD EPYC 9755).", "single points in r²SCAN, then r²SCAN+rVV10, then PBEsol, with the search for lower states, in our DFT code, 4 runs (105 to 106 atoms): 98 to 170 s each on 8 vCPUs (AMD EPYC, AMD EPYC 9755).", "single points in HSE06, then DD-PBE0, with the search for lower states, in our DFT code, 2 runs (105 atoms): 24 to 28 s each on one H200.", "relaxations of the film with the guest taken out, in r²SCAN at the searches' cutoff, in our DFT code, 3 runs (105 atoms): 405 to 579 s each on 4 vCPUs (AMD EPYC 9755, Intel Xeon).", "single points in HSE06, then DD-PBE0, with the search for lower states, in our DFT code, 2 runs (106 atoms): 28 to 32 s each on one H100.", "single points in r²SCAN, with the search for lower states, in our DFT code (105 atoms): 58 s on 8 vCPUs (AMD EPYC 9755).", "the free atom in r²SCAN, in our DFT code (1 atoms): 193 s on 8 vCPUs (AMD EPYC).", "the free atom in r²SCAN+rVV10, in our DFT code (1 atoms): 156 s on 8 vCPUs (AMD EPYC).", "the free atom in PBEsol, in our DFT code (1 atoms): 48 s on 8 vCPUs (AMD EPYC).", "the free atom in HSE06, in our DFT code (1 atoms): 116 s on 8 vCPUs (AMD EPYC).", "the free atom in DD-PBE0, in our DFT code (1 atoms): 99 s on 8 vCPUs (Intel Xeon).", "the guest's own crystal, relaxed in r²SCAN, in our DFT code (2 atoms): 9 s on 8 vCPUs (AMD EPYC).", "the guest's own crystal, relaxed in r²SCAN+rVV10, in our DFT code (2 atoms): 16 s on 8 vCPUs (AMD EPYC).", "the guest's own crystal, relaxed in PBEsol, in our DFT code (2 atoms): 8 s on 8 vCPUs (AMD EPYC)."]}